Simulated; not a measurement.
{"formula": "Sr3Cu2RhO9", "space_group": "P-3m1", "property": "effective masses", "method": {"name": "r²SCAN without spin–orbit coupling or phonons, as the bare bands' conductivity masses, averaged over each edge's carriers at 300 K", "program": "The DFT code and BoltzTraP2 26.3.1", "known_error": "We have no test on magnets or on bands as narrow as its holes', whose masses depend strongly on the functional, and whose real carriers often hop as small polarons."}, "notes": ["A carrier's mass is the harmonic mean over directions.", "The distance to the next band is the least at one k-point, among the states within 0.1 eV of the edge.", "The moments are held in their order, which a real crystal may have lost at 300 K. Another order, even of nearly the same energy, can halve or double a heavy mass.", "The remaining notes are on the crystal's structure and ground state.", "r²SCAN can choose the wrong magnetic order, or give one to a crystal that really has none."], "caution": "Some of these results are doubtful; see the notes after them.", "values": {"electron_mass_mₑ": 0.43, "electron_masses_by_direction_mₑ": {"in the ab plane": 0.31, "along c": 1.8}, "electron_density_of_states_mass_mₑ": 1.9, "effective_density_of_conduction_states_at_300_K_per_cm3": 6.5e+19, "distance_to_the_next_conduction_band_of_its_spin_eV": 0.26, "hole_mass_mₑ": 3.8, "hole_masses_by_direction_mₑ": {"in the ab plane": 2.8, "along c": 12}, "hole_density_of_states_mass_mₑ": 4.6, "effective_density_of_valence_states_at_300_K_per_cm3": 2.5e+20, "distance_to_the_next_valence_band_of_its_spin_eV": 0.01}, "structure": {"cell": {"a": 5.476, "c": 6.751}, "sites": [["Sr", "1a", 0, 0, 0], ["Sr", "2d", "1/3", "2/3", 0.3238], ["Cu", "2d", "1/3", "2/3", 0.8426], ["Rh", "1b", 0, 0, 0.5], ["O", "3e", 0.5, 0, 0], ["O", "6i", 0.1655, 0.8345, 0.6636]], "relaxed_in": "r²SCAN", "starting_structure": "a calculated one from the Alexandria database"}, "ground_state": {"method": "r²SCAN", "program": "dft", "energy_above_hull_meV_per_atom": 48, "magnetic_order": "antiferromagnetic"}, "notes_on_the_results": {"notes": ["The gap of these bands, 0.20 eV, is well under HSE06's, 1.02, but HSE06 can overstate the gaps of such compounds, so either may be the nearer.", "The real crystal may be a metal, without these band edges.", "The magnetic cell is twice as large as the crystal's primitive cell. That folds the bands, so the next band can be the same one, brought from another wavevector.", "The remaining notes are on the crystal's structure and ground state.", "Without a U, the gap in r²SCAN of a compound with moments on an open d shell can be several times too narrow.", "The ground state leaves out spin–orbit coupling, which is strong on Rh, and can change or remove the moments, and with them the order and any gap."]}, "run_times": {"this_property": ["r²SCAN single point with band energies, 7 runs (30 atoms, 243 k-points, spin-polarised): from 16 s (bands at 1 k-point) to 4.0 min (bands at 320 k-points) on 16 vCPUs, summing to 12 min.", "BoltzTraP2, band interpolation and Boltzmann transport (30 atoms, 22 bands, 639 irreducible k-points): 16 s on 4 vCPUs (Intel Xeon).", "Together these used 3.1 vCPU-hours."]}}